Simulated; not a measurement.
{"formula": "Cs2PtI2Br4", "space_group": "I4/mmm", "property": "band gap", "method": {"name": "HSE06, without phonons or spin–orbit coupling, but for the values that name the coupling", "program": "dft", "known_error": "In our tests on nine compounds of Pd, Pt or Ir without moments, none an oxide, fluoride or chloride, HSE06 missed the measured gap by 0.3 eV on average, either way."}, "notes": ["The change that spin–orbit coupling makes to the gap is from HSE06 made self-consistent with it.", "Coordinates of k are in the reciprocal axes of the conventional cell."], "structure": {"cell": {"a": 7.903, "c": 10.229}, "sites": [["Cs", "4d", 0, 0.5, 0.25], ["Pt", "2a", 0, 0, 0], ["I", "4e", 0, 0, 0.2627], ["Br", "8h", 0.2231, 0.2231, 0]], "relaxed_in": "r²SCAN+rVV10", "starting_structure": "a calculated one from the Alexandria database"}, "values": {"band_gap_eV": 1.44, "gap_type": "indirect", "valence_top_at": "Γ", "conduction_bottom_at": "zone-boundary point k = (0, 0, 1)", "least_direct_gap_eV": 1.59, "least_direct_gap_at": "zone-boundary point k = (0.5, 0.5, 0)", "band_gap_with_spin_orbit_eV": 1.24, "least_direct_gap_with_spin_orbit_eV": 1.59}, "ground_state": {"method": "r²SCAN+rVV10", "program": "dft", "energy_above_hull_meV_per_atom": 5, "band_gap_eV": 0.79, "band_gap_with_spin_orbit_eV": 0.62, "magnetic_order": "none"}, "run_times": {"this_property": ["HSE06 single point with band energies (9 atoms, 75 k-points, bands at 4 k-points): 20 s on 16 vCPUs (AMD EPYC).", "HSE06 single point (9 atoms, 16 k-points): 7 s on 16 vCPUs (AMD EPYC).", "HSE06+SOC single point (9 atoms, 16 k-points): 26 s on 16 vCPUs (AMD EPYC).", "Together these used 14 vCPU-minutes."]}}